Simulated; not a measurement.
{"material": "AlN with Ca on 16.7% of the cation sites and Ta on 8.33% of the cation sites, stress-free", "wanted": "its permittivity, stiffness and piezoelectric constants", "series": ["AlN with 8 X on cation sites and 4 Ta on cation sites, in a cell of 48 formula units, stress-free: the element X changes", "AlN with 8 Ca on cation sites and 4 X on cation sites, in a cell of 48 formula units, stress-free: the element X changes", "AlN with 2n Ca on cation sites and n Ta on cation sites, in a cell of 48 formula units, stress-free: the number n changes"], "method": "Plane-wave PAW DFT in our DFT code, at 0 K, in a neutral periodic cell of 48 formula units, Al36Ca8Ta4N48, with a smooth cutoff centred at 570 eV (510 in HSE06). Structures were searched with the learned potential PET-MAD, and relaxed on the forces of r²SCAN+rVV10. The cations are in one fixed quasi-random arrangement. The cell's a and c are relaxed, and it keeps its hexagonal shape. Values in r²SCAN, PBEsol, LDA and HSE06 are each relaxed again in that functional, on its own lattice. Gaps are between the last filled and the first empty level on four k-points that include Γ, after a search for lower electronic states. Optical permittivities and Born charges are by perturbation theory, on k-points that our DFT code refines. The ions' harmonic response, the stiffness and the Berry phases are by finite differences on the k-point (¼, ¼, ¼), and in HSE06 on those four points.", "definitions": "Permittivities are relative and at fixed strain, stiffnesses are at fixed field, and piezoelectric constants are the proper ones. All are those of one domain, with no part from moving walls, hopping defects or a change of phase. Axis 3 is c, from a cation to the anion that it bonds along c, and the tensors are averaged about it. d33f = e33/C33 and e31f = e31 − e33·C13/C33 are a clamped film's, kt² = e33²/(e33² + ε₀·ε33·C33), and the sound speed is the longitudinal one at open circuit. The effective polar frequency is that at which one vibration with all the Born charges' strength would give the ions' part of the permittivity. The shifts are means along axis 3, for a field or a strain along it, and linearity is tested only there. Coordinations are Hoppe's effective ones.", "known_errors": ["Mean errors of r²SCAN+rVV10 against measurements at room temperature, with marks that were set beforehand: undoped wurtzites' stiffness, 5% on 15 values (mark 10%); undoped wurtzites' piezoelectric constants, 17% on 6 values (mark 20%); undoped wurtzites' static permittivity, 8% on 5 values (mark 15%); AlScN's stiffness, 5% on 14 values (mark 10%) and 8% on 6 changes with doping (mark 50%); AlScN's piezoelectric constants e, 10% on 11 values (mark 20%) and 22% on 2 changes with doping (mark 50%); AlScN's piezoelectric constants d, 13% on 7 values (mark 30%); d33 in wurtzite alloys other than AlScN, 57% on 4 values (mark 30%), which misses; their gain in d33, 37% on 6 changes with doping (mark 50%); AlN alloys' coupling, 36% on 7 values (mark 30%) and 65% on 2 changes with doping (mark 50%), which misses; AlN alloys' sound speed, 6% on 5 values (mark 7%) and 20% on 3 changes with doping (mark 50%); AlN alloys' static permittivity, 19% on 8 values (mark 20%); wurtzites' optical permittivity, 12% on 11 values (mark 10%) and 37% on 5 changes with doping (mark 50%), which misses.", "For AlN and its alloys alone, the sizes were off by these amounts: static permittivity −35 to +15% (9 values); constants e −13 to +24% (14 values); constants d −22 to +28% (9 values); coupling −4 to +94% (7 values); stiffness −16 to +14% (19 values); optical permittivity −6 to −3% (3 values).", "Most alloys' measured values are films' or resonators', and laboratories differ by up to about half, so that error may not all be the method's. Strained films, GaN's piezoelectric constants and hosts other than AlN, GaN and ZnO weren't checked against measurements.", "Against denser k-meshes, in three alloys, the semilocal permittivities, stiffnesses and e33 moved by 0.2% at most, and the shears' e by under 2%.", "In 8 polar cells VASP, along our DFT code's patterns of shifts, differed on average by 12.6% in the ions' part of ε33, 1.2% in e33 and 0.3% in C33.", "In 12 nitride alloys, the standard deviation between two or three quasi-random arrangements was 0 to 8% in e33, 1 to 12% in d33f and 0 to 5% in ε33."], "phases": {"wurtzite": {"static_permittivity_33": {"r²SCAN+rVV10": 11.1, "r²SCAN": 11.14, "PBEsol": 11.94, "LDA": 11.71, "HSE06": 11.07}, "static_permittivity_11": {"r²SCAN+rVV10": 9.42, "r²SCAN": 9.44, "PBEsol": 10.04, "LDA": 9.85, "HSE06": 9.28}, "optical_permittivity_33": {"r²SCAN+rVV10": 4.98, "r²SCAN": 4.95, "PBEsol": 5.47, "LDA": 5.41, "HSE06": 4.76}, "optical_permittivity_11": {"r²SCAN+rVV10": 4.81, "r²SCAN": 4.79, "PBEsol": 5.26, "LDA": 5.21, "HSE06": 4.61}, "e33_C_per_m2": {"r²SCAN+rVV10": 1.65, "r²SCAN": 1.57, "PBEsol": 1.75, "LDA": 1.87, "HSE06": 1.61}, "e31_C_per_m2": {"r²SCAN+rVV10": -0.54, "r²SCAN": -0.52, "PBEsol": -0.56, "LDA": -0.58, "HSE06": -0.53}, "e15_C_per_m2": {"r²SCAN+rVV10": -0.4, "r²SCAN": -0.37, "PBEsol": -0.4, "LDA": -0.43, "HSE06": -0.37}, "d33_pm_per_V": {"r²SCAN+rVV10": 10.3, "r²SCAN": 9.7, "PBEsol": 12.4, "LDA": 13.0, "HSE06": 10.1}, "d31_pm_per_V": {"r²SCAN+rVV10": -4.1, "r²SCAN": -3.9, "PBEsol": -4.9, "LDA": -5.1, "HSE06": -4.0}, "d15_pm_per_V": {"r²SCAN+rVV10": -4.8, "r²SCAN": -4.4, "PBEsol": -5.2, "LDA": -5.4, "HSE06": -4.4}, "d33f_pm_per_V": {"r²SCAN+rVV10": 6.6, "r²SCAN": 6.28, "PBEsol": 7.65, "LDA": 7.88, "HSE06": 6.5}, "e31f_C_per_m2": {"r²SCAN+rVV10": -1.29, "r²SCAN": -1.21, "PBEsol": -1.41, "LDA": -1.52, "HSE06": -1.26}, "thickness_coupling_kt2_percent": {"r²SCAN+rVV10": 10.0, "r²SCAN": 9.1, "PBEsol": 11.2, "LDA": 12.4, "HSE06": 9.6}, "C33_GPa": {"r²SCAN+rVV10": 250, "r²SCAN": 250, "PBEsol": 229, "LDA": 237, "HSE06": 247}, "C11_GPa": {"r²SCAN+rVV10": 289, "r²SCAN": 288, "PBEsol": 272, "LDA": 284, "HSE06": 290}, "C12_GPa": {"r²SCAN+rVV10": 126, "r²SCAN": 123, "PBEsol": 123, "LDA": 131, "HSE06": 125}, "C13_GPa": {"r²SCAN+rVV10": 113, "r²SCAN": 110, "PBEsol": 111, "LDA": 119, "HSE06": 112}, "C44_GPa": {"r²SCAN+rVV10": 83, "r²SCAN": 84, "PBEsol": 77, "LDA": 80, "HSE06": 85}, "sound_speed_along_c_km_per_s": {"r²SCAN+rVV10": 8.33, "r²SCAN": 8.31, "PBEsol": 8.05, "LDA": 8.15, "HSE06": 8.29}, "gap_eV": {"r²SCAN+rVV10": 2.0, "r²SCAN": 2.01, "PBEsol": 1.69, "LDA": 1.67, "HSE06": 2.9}, "lattice_constants_A": {"r²SCAN+rVV10": [3.244, 5.114], "r²SCAN": [3.248, 5.125], "PBEsol": [3.25, 5.111], "LDA": [3.225, 5.063], "HSE06": [3.246, 5.115]}, "what_explains_them_in_r²SCAN+rVV10": {"c_over_a": 1.577, "mean_u": 0.3856, "least_and_most_buckling_of_a_column_A": [0.19, 0.76], "volume_per_cation_site_A3": 23.3, "density_g_per_cm3": 3.992, "by_element": {"Al": {"coordination": 3.9, "bond_A": 1.904, "bader_charge_e": 2.49, "born_charge_11_33_e": [2.62, 2.73], "shift_against_N_pm_per_MV_per_cm": 0.27, "shift_against_N_pm_per_percent_of_strain": 0.78}, "Ca": {"coordination": 4.0, "bond_A": 2.254, "bader_charge_e": 1.43, "born_charge_11_33_e": [2.17, 2.22], "shift_against_N_pm_per_MV_per_cm": 0.3, "shift_against_N_pm_per_percent_of_strain": 2.21}, "Ta": {"coordination": 3.9, "bond_A": 1.949, "bader_charge_e": 2.47, "born_charge_11_33_e": [3.67, 4.13], "shift_against_N_pm_per_MV_per_cm": 0.29, "shift_against_N_pm_per_percent_of_strain": 1.76}, "N": {"coordination": 3.5, "bond_A": 1.923, "bader_charge_e": -2.31, "born_charge_11_33_e": [-2.64, -2.76]}}, "largest_shear_stress_that_the_held_shape_leaves_GPa": 1.2, "effective_polar_frequency_11_33_per_cm": [580, 525], "ions'_part_of_the_permittivity_33": {"linear": 6.12, "between fields of ±1 MV/cm": 6.12}, "with_the_ions_clamped": {"e33_C_per_m2": -0.48, "C33_GPa": 397}, "ions'_part_of_e33_C_per_m2": {"linear": 2.13, "between strains of ±0.5%": 2.13}}}}, "changes": {"from": "AlN, stress-free", "the wurtzite phase's static permittivity along c": {"r²SCAN+rVV10": 1.95, "r²SCAN": 1.97, "PBEsol": 2.15, "LDA": 2.18, "HSE06": 1.92, "methods_agree_on_the_sign": "yes"}, "the wurtzite phase's e33, in C/m²": {"r²SCAN+rVV10": 0.14, "r²SCAN": 0.11, "PBEsol": 0.16, "LDA": 0.23, "HSE06": 0.08, "methods_agree_on_the_sign": "yes"}, "the wurtzite phase's d33 with its plane clamped, in pm/V": {"r²SCAN+rVV10": 2.68, "r²SCAN": 2.47, "PBEsol": 3.17, "LDA": 3.45, "HSE06": 2.48, "methods_agree_on_the_sign": "yes"}, "the wurtzite phase's thickness coupling kt², in %": {"r²SCAN+rVV10": 3.2, "r²SCAN": 2.7, "PBEsol": 3.6, "LDA": 4.5, "HSE06": 2.5, "methods_agree_on_the_sign": "yes"}, "the wurtzite phase's C33, in GPa": {"r²SCAN+rVV10": -134, "r²SCAN": -134, "PBEsol": -125, "LDA": -134, "HSE06": -134, "methods_agree_on_the_sign": "yes"}}, "r²SCAN+rVV10_structure_of_the_wurtzite_phase": {"cell_A": [[9.731, 0.0, 0.0], [0.0, 11.236, 0.0], [0.0, 0.0, 10.228]], "fractional_positions": {"Al": "0.9995 0.0047 0.9945; 0.1557 0.2555 0.9947; 0.9971 0.1590 0.2439; 0.1565 0.4134 0.2454; 0.9927 0.0008 0.5007; 0.1455 0.2551 0.4908; 0.9919 0.1687 0.7501; 0.1528 0.4185 0.7582; 0.9962 0.5021 0.9969; 0.0050 0.6633 0.2596; 0.1603 0.9241 0.2650; 0.9901 0.4934 0.5049; 0.1528 0.7540 0.5018; 0.9879 0.6604 0.7463; 0.1564 0.9261 0.7526; 0.3292 0.1759 0.2695; 0.5077 0.4124 0.2622; 0.5113 0.2484 0.4810; 0.3307 0.4970 0.0048; 0.5056 0.7463 0.9902; 0.5067 0.9259 0.2665; 0.5127 0.7497 0.5036; 0.5079 0.9142 0.7478; 0.8314 0.2461 0.9935; 0.6738 0.1560 0.2617; 0.6782 0.9938 0.5019; 0.8348 0.2487 0.5026; 0.6766 0.1610 0.7393; 0.8377 0.4162 0.7516; 0.6684 0.5059 0.9977; 0.8369 0.7477 0.9882; 0.8389 0.9225 0.2556; 0.6809 0.4942 0.5115; 0.8409 0.7535 0.5029; 0.6808 0.6679 0.7538; 0.8418 0.9152 0.7498", "Ca": "0.1434 0.7573 0.9980; 0.3357 0.0105 0.0006; 0.5023 0.2517 0.0120; 0.3350 0.9978 0.4834; 0.5086 0.4092 0.7544; 0.3235 0.4824 0.4913; 0.6749 0.9987 0.9922; 0.8418 0.4078 0.2426", "Ta": "0.3264 0.1680 0.7247; 0.3319 0.6717 0.2550; 0.3317 0.6718 0.7558; 0.6718 0.6757 0.2487", "N": "0.0031 0.9959 0.1880; 0.1661 0.2480 0.1845; 0.9942 0.1608 0.4342; 0.1255 0.4065 0.4228; 0.9968 0.0070 0.6862; 0.1493 0.2599 0.6809; 0.9978 0.1716 0.9370; 0.1622 0.4202 0.9450; 0.0262 0.5193 0.1768; 0.1671 0.7555 0.2210; 0.9969 0.6606 0.4469; 0.1353 0.9064 0.4440; 0.0003 0.4988 0.6921; 0.1582 0.7534 0.6961; 0.9704 0.6491 0.9236; 0.1503 0.9366 0.9270; 0.3339 0.0042 0.2389; 0.5047 0.2458 0.2350; 0.3230 0.2017 0.4527; 0.5322 0.4128 0.4447; 0.3332 0.9934 0.7083; 0.5062 0.2215 0.6697; 0.3101 0.1959 0.9052; 0.5002 0.4421 0.9713; 0.3324 0.4981 0.2123; 0.4978 0.7592 0.1885; 0.3359 0.6899 0.4426; 0.5324 0.8998 0.4447; 0.3063 0.5132 0.7106; 0.5094 0.7413 0.6872; 0.3439 0.6581 0.9459; 0.4974 0.8905 0.9219; 0.6691 0.9935 0.2154; 0.8306 0.2177 0.1779; 0.6769 0.1580 0.4484; 0.8330 0.4117 0.4625; 0.6746 0.9926 0.6918; 0.8363 0.2516 0.6879; 0.6825 0.1815 0.9136; 0.8321 0.4157 0.9512; 0.6501 0.5186 0.1909; 0.8451 0.7508 0.1900; 0.6746 0.6629 0.4395; 0.8380 0.9122 0.4420; 0.6935 0.5143 0.6937; 0.8353 0.7534 0.6861; 0.6706 0.6693 0.9457; 0.8616 0.9012 0.9318"}}, "run_times": ["one phase's search with PET-MAD, and its r²SCAN+rVV10 relaxations in our DFT code, 2 runs (96 atoms): 130 to 195 s each on 8 vCPUs (AMD EPYC).", "r²SCAN+rVV10 relaxations and responses to fields and strains, for 1 phase, in our DFT code (96 atoms): 689 s on 16 vCPUs (AMD EPYC).", "the phases relaxed again in r²SCAN, in our DFT code, with steps from PET-MAD (96 atoms): 41 s on 8 vCPUs (AMD EPYC).", "r²SCAN relaxations and responses to fields and strains, for 1 phase, in our DFT code (96 atoms): 500 s on 16 vCPUs (AMD EPYC).", "the phases relaxed again in PBEsol, in our DFT code, with steps from PET-MAD (96 atoms): 29 s on 8 vCPUs (AMD EPYC).", "PBEsol relaxations and responses to fields and strains, for 1 phase, in our DFT code (96 atoms): 302 s on 16 vCPUs (AMD EPYC).", "the phases relaxed again in LDA, in our DFT code, with steps from PET-MAD (96 atoms): 37 s on 8 vCPUs (AMD EPYC).", "LDA relaxations and responses to fields and strains, for 1 phase, in our DFT code (96 atoms): 215 s on 16 vCPUs (AMD EPYC).", "HSE06 relaxations and responses to fields and strains, for 1 phase, in our DFT code (96 atoms): 154 s on one H200."]}